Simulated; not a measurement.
{"formula": "K3Pr2AcS6", "space_group": "C2/m", "property": "relaxed structure and formation energy", "method": {"name": "r²SCAN+rVV10", "program": "our DFT code", "known_error": "On compounds with a large volume per atom in our tests, it missed measured formation enthalpies by 0.06 eV per atom and volumes by 1.7% on average."}, "notes": ["A learned potential took the relaxation's first steps, and DFT finished it. No distortion of lower symmetry was looked for, except any that an order of spins or orbitals brings, so the crystal may be unstable against one.", "The values with spin–orbit coupling rest on a further run, with no atom moved. All the others leave it out.", "The hull is built from a list of measured and predicted phases of these elements, in the same method. Most of those were relaxed by a learned potential and then loosely by DFT, which in a few left the potential's cell as it was.", "A label such as K1 counts that element's sites, in the structure's order.", "The formation energy is relative to bcc K, double hcp Pr, fcc Ac and orthorhombic S₈.", "Our list of phases has no other structure of this formula, so none was compared.", "Pr is calculated as trivalent, with its 4f electrons held in the core, so their moment and levels are left out. Its PAW file is pslibrary's, regenerated with an added f projector that was set by agreement with VASP.", "Holding 4f in the core leaves false steps in formation energy from one lanthanide to the next. The energy above the hull mostly cancels these steps. A frozen 4f shell overstates the lanthanides' contraction. In our r²SCAN tests against measured cells, insulators' volumes were typically 2% too large with Pr or Nd and 1 to 2% too small with Dy to Tm, against 0.5% too large with Y, La or Lu.", "Actinium has no stable isotope, so this crystal is radioactive.", "The gap in r²SCAN+rVV10 is usually too narrow, but the 4f levels that are left out, above all Pr's and Tb's, can really lie inside a wide gap, and make the real one narrower still.", "Its values with spin–orbit coupling are our DFT code's without it, plus the changes that VASP finds in r²SCAN, since our DFT code can't add it with our PAW files that hold 4f electrons in the core."], "values": {"formation_energy_eV_per_atom": -2.15, "energy_above_hull_meV_per_atom": 4, "band_gap_eV": 2.75, "gap_is_direct": false, "least_direct_gap_eV": 2.94, "density_g_per_cm3": 3.93, "volume_Å3_per_atom": 28.85, "magnetic_order_without_4f_moments": "none", "formation_energy_with_spin_orbit_eV_per_atom": -2.142, "band_gap_with_spin_orbit_eV": 2.68, "least_direct_gap_with_spin_orbit_eV": 2.9, "dimensions_of_bonding": 3, "is_polar": false, "nearest_neighbours_Å": {"Pr–S": 2.89, "Ac–S": 2.98, "K–S": 3.18}, "neighbours": {"K1": "6 S (2 at 3.18 and 4 at 3.26 Å) [KS₆ octahedron, angles 82 to 98°]", "K2": "6 S (2 at 3.18, 2 at 3.25 and 2 at 3.26 Å) [KS₆ octahedron, angles 82 to 98°]", "Pr": "6 S at 2.89 Å [PrS₆ octahedron, angles 85 to 94°]", "Ac": "6 S at 2.98 Å [AcS₆ octahedron, angles 85 to 95°]", "S1": "2 Pr at 2.89 Å, 1 Ac at 2.98 Å and 3 K (1 at 3.18 and 2 at 3.25 Å)", "S2": "2 Pr at 2.89 Å, 1 Ac at 2.98 Å and 3 K (1 at 3.18 and 2 at 3.26 Å)"}, "lowest_mixture_of_other_formulas": [{"formula": "KPrS2", "space_group": "R-3m", "share_of_atoms": 0.667, "formation_energy_eV_per_atom": -2.134, "structure_is_from": "the Materials Project"}, {"formula": "KAcS2", "space_group": "R-3m", "share_of_atoms": 0.333, "formation_energy_eV_per_atom": -2.193, "structure_is_by_analogy": true}], "energy_above_that_mixture_meV_per_atom": 4}, "structure": {"cell": {"a": 7.405, "b": 12.826, "c": 7.698, "beta": 108.72}, "sites": [["K", "2a", 0, 0, 0], ["K", "4g", 0, 0.3338, 0], ["Pr", "4h", 0, 0.1667, 0.5], ["Ac", "2d", 0, 0.5, 0.5], ["S", "4i", 0.2289, 0, 0.7146], ["S", "8j", 0.2428, 0.3287, 0.7142]], "relaxed_in": "r²SCAN+rVV10", "before_relaxation": {"source": "a calculated one from the Alexandria database", "space_group": "C2/m", "cell": {"a": 7.449, "b": 12.898, "c": 7.813, "beta": 108.56}, "sites": [["K", "2a", 0, 0, 0], ["K", "4g", 0, 0.3331, 0], ["Pr", "4h", 0, 0.1667, 0.5], ["Ac", "2d", 0, 0.5, 0.5], ["S", "4i", 0.2276, 0, 0.7106], ["S", "8j", 0.2412, 0.3287, 0.71]]}}, "notes_on_the_results": {"notes": ["Through its 6 S, Pr shares edges with 3 Pr and 3 Ac. Through its 6 S, Ac shares edges with 6 Pr. That count leaves out K.", "No moments survive from a start with parallel spins.", "The band gap is indirect, from Γ to the zone-boundary point k = (0, 1, 0). The least direct gap lies at the zone-boundary point k = (0, 1, 0). Here k is in the reciprocal axes of the conventional cell.", "In VASP's r²SCAN, the gap with spin–orbit coupling is 2.74 eV, against 2.81 eV without it."]}, "run_times": {"relaxation_and_ground_state": ["The learned potential PET-OMat, first guess at the structure, which DFT may not use (12 atoms): 12 s on 4 vCPUs (Intel Xeon).", "Our DFT code, r²SCAN+rVV10 single point (12 atoms, 3×3×3 k-mesh, spin-polarised): 79 s on 4 vCPUs (Intel Xeon).", "Our DFT code, r²SCAN+rVV10 single point (12 atoms, 5×5×5 k-mesh): 19 s on 16 vCPUs (Intel Xeon).", "Our DFT code, r²SCAN+rVV10 relaxation (12 atoms, 3×3×3 k-mesh, 6 steps): 45 s on 16 vCPUs (Intel Xeon).", "Our DFT code, r²SCAN+rVV10 single point with band energies (12 atoms, 3×3×3 k-mesh, bands at 77 k-points): 9 s on 16 vCPUs (AMD EPYC).", "Our DFT code, r²SCAN+rVV10 single point with band energies (12 atoms, 3×3×3 k-mesh, bands at 18 k-points): 56 s on 4 vCPUs (Intel Xeon)."]}}